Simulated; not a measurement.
{"formula": "Cs2SnBr5F", "space_group": "I4mm", "property": "band gap", "method": {"name": "HSE06, without phonons or spin–orbit coupling, but for the values that name the coupling", "program": "dft", "known_error": "In our tests on 31 oxides and halides of Zn, Cd, Ga, In, Ge, Sn or Sb, HSE06's gap was nearly always narrower than the measured one, by 0.55 eV on average."}, "notes": ["The change that spin–orbit coupling makes to the gap is from HSE06 made self-consistent with it."], "values": {"band_gap_eV": 2.82, "gap_type": "direct", "valence_top_at": "Γ", "conduction_bottom_at": "Γ", "least_direct_gap_eV": 2.82, "band_gap_with_spin_orbit_eV": 2.75, "least_direct_gap_with_spin_orbit_eV": 2.75}, "structure": {"cell": {"a": 7.557, "c": 10.624}, "sites": [["Cs", "4b", 0, 0.5, 0], ["Sn", "2a", 0, 0, 0.2497], ["Br", "2a", 0, 0, 0.0033], ["Br", "8c", 0.2449, 0.2449, 0.252], ["F", "2a", 0, 0, 0.4355]], "relaxed_in": "r²SCAN+rVV10", "starting_structure": "a calculated one from the Alexandria database"}, "ground_state": {"method": "r²SCAN+rVV10", "program": "dft", "energy_above_hull_meV_per_atom": 31, "band_gap_eV": 2.11, "band_gap_with_spin_orbit_eV": 2.06, "magnetic_order": "none"}, "run_times": {"this_property": ["HSE06 single point with band energies (9 atoms, 3×3×3 k-mesh, bands at 3 k-points): 22 s on 16 vCPUs (Intel Xeon).", "HSE06 single point (9 atoms, 16 k-points): 24 s on 16 vCPUs (Intel Xeon).", "HSE06+SOC single point (9 atoms, 16 k-points): 29 s on 16 vCPUs (AMD EPYC).", "Together these used 20 vCPU-minutes."]}}